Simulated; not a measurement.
{"formula": "ScAsS3", "space_group": "Pnma", "property": "point defect", "of": {"defect": "Mg on Sc's site"}, "method": {"name": "HSE06 supercell at one k-point, with the atoms held where r²SCAN+rVV10 left them after a search in PBEsol, and corrected for its size", "program": "VASP 6.6.1, with our DFT code for the band gap and the permittivities, and pydefect 0.10.1 for the correction"}, "notes": ["Charges from +1 to −1 were calculated, in a supercell of 60 atoms whose images lie 9.5 Å apart. There, at one mean-value k-point, away from Γ, VASP relaxed nine defect structures with PBEsol, and then, with r²SCAN+rVV10, the best at each charge that the defect held. A relaxation stops, often at its first step in the second functional, once it is predicted to gain under 4 meV more in the first or 8 meV in the second, and that gain is counted. One that runs out of steps may have up to 50 meV left. The size correction (after Kumagai and Oba) uses a static permittivity of 14 to 21 by axis.", "This Mg has no valence electron left to give once the defect's charge is −1, so at +1 the further holes are on the host's atoms. Only the nearest neighbours are listed, so longer bonds may be left out."], "caution": "The crystal's structure or ground state is in some doubt; see the notes after the results.", "structure": {"cell": {"a": 9.532, "b": 3.614, "c": 12.889}, "sites": [["Sc", "4c", 0.1503, 0.25, 0.0364], ["As", "4c", 0.0607, 0.25, 0.639], ["S", "4c", 0.1624, 0.25, 0.478], ["S", "4c", 0.304, 0.25, 0.2062], ["S", "4c", 0.4926, 0.25, 0.6183]], "relaxed_in": "r²SCAN+rVV10", "starting_structure": "a calculated one from the Alexandria database"}, "values": {"host_band_gap_eV": 1.59, "stable_charges": [1, -1], "transition_levels": [{"charges": "+1/-1", "above_valence_band_eV": 0.55, "below_conduction_band_eV": 1.04}]}, "ground_state": {"method": "r²SCAN+rVV10", "program": "our DFT code", "energy_above_hull_meV_per_atom": 48, "magnetic_order": "none"}, "notes_on_the_results": {"notes": ["VASP then ran HSE06 on four of the defect's structures and on the perfect cell, with the atoms held. Those are the states that were stable in r²SCAN or might become so, and the hybrid hasn't tested any other charge. The valence-band top is the perfect cell's highest level, moved by r²SCAN's step from its k-point to the true top, and the gap of 1.6 eV is HSE06's by our DFT code.", "As the Fermi level rises through the gap, the defect's charge goes from +1 to −1. (+1/−1) lies 0.55 eV above the valence-band top and 1.04 eV below the conduction-band bottom. It takes more than one electron at once (negative U), and there the charge 0 lies 0.48 eV higher.", "Counting from the valence-band top, the study from r²SCAN+rVV10's energies, in the same gap, has (+1/−1) at 0.43 eV.", "At a charge of −1, it has 6 S at 2.51 to 2.68 Å, where Sc had 6 S at 2.50 to 2.65 Å. At a charge of +1, it has 6 S at 2.42 to 2.65 Å, where Sc had 6 S at 2.50 to 2.65 Å, and lies 0.5 Å off the site, and 2 S atoms have moved 0.7 Å towards the defect's site, and two S have formed a bond of 2.16 Å.", "The remaining notes are on the crystal's structure and ground state.", "At its size, the gap in r²SCAN+rVV10 is typically 20 to 40% too narrow, by our tests, and can be under half the real one."], "on_the_method": {"known_error": "Only two deep acceptors' levels were checked, which were 0.06 and 0.13 eV deeper than measured."}}, "run_times": {"this_property": ["Our DFT code, r²SCAN single point, 2 runs (20 atoms): 14 s (20 k-points) and 29 s (84 k-points) on 4 vCPUs (AMD EPYC).", "Our DFT code, r²SCAN single point with band energies (20 atoms, 20 k-points, bands at 66 k-points): 11 s on 16 vCPUs (AMD EPYC).", "Our DFT code, r²SCAN single point with band energies, 5 runs (20 atoms): from 13 s (20 k-points, bands at 5 k-points) to 19 s (20 k-points, bands at 14 k-points) on 4 vCPUs (AMD EPYC), summing to 83 s.", "Our DFT code, HSE06 single point with band energies (20 atoms, 48 k-points, bands at 2 k-points): 2.0 min on 32 vCPUs (AMD EPYC).", "Our DFT code, r²SCAN DFPT Γ-point phonons, permittivity and Born charges with their ground state (20 atoms, 60 k-points, further k-points of its own for the field's response): 2.6 min on 16 vCPUs (AMD EPYC).", "pydefect, finite-size charge corrections, 14 runs: 2 to 4 s each on 4 vCPUs, summing to 37 s.", "Its runs, timed or not, include those on the perfect crystal, and the semilocal search for the defect's structures."]}}